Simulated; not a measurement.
{"formula": "SeS", "space_group": "Fddd", "property": "surface energy and band edges", "of": {"face": "(0 0 1)", "termination": "Se, with 2 S at 1.31 Å beneath it as cut"}, "method": {"name": "r²SCAN+rVV10 on a slab, with HSE06 for the band edges that are marked so", "program": "dft", "known_error": "In our tests on ten faces, ionisation energies were on average 0.4 eV off in HSE06 and 0.8 in r²SCAN, and up to 1.1 and 1.7 too low (MgO), and seven faces' affinities 0.3 and 0.4 eV off on average, and up to 0.9 and 1.2; the surface energy is untested."}, "notes": ["Layers, chains or molecules can stay where the learned potential left them, with forces under the limit, so the outer atoms' moves are unsure.", "The cut breaks no bond between nearest neighbours.", "The slab is bare and stoichiometric. A learned potential (PET-OMat) chose its cut and starting positions, from which r²SCAN+rVV10 relaxed it, with its middle held. A reconstruction may have been missed.", "The remaining notes are on the crystal's structure and ground state.", "The gap in r²SCAN+rVV10 is typically 20 to 30% too narrow, by our tests."], "values": {"surface_energy_J_per_m2": 0.079, "ionisation_energy_eV": 5.09, "electron_affinity_eV": 3.79, "ionisation_energy_hse06_eV": 5.48, "electron_affinity_hse06_eV": 3.47, "gap_at_face_eV": 1.3, "tensile_surface_stress_averaged_over_directions_N_per_m": -0.1, "outer_atoms_move_out_from_slab_middle_A": {"Se": 0.01}}, "structure": {"origin_choice": 2, "cell": {"a": 5.032, "b": 11.801, "c": 19.114}, "sites": [["Se", "16g", 0.125, 0.125, 0.3066], ["S", "16f", 0.125, 0.2699, 0.125]], "relaxed_in": "r²SCAN+rVV10", "starting_structure": "a calculated one from the Alexandria database", "slab": {"atoms": 24, "thickness_A": 28.7, "surface_cell": {"a": 5.03, "b": 6.41, "gamma": 66.9}}}, "ground_state": {"method": "r²SCAN+rVV10", "program": "dft", "energy_above_hull_meV_per_atom": 134, "magnetic_order": "none"}, "notes_on_the_results": {"notes": ["The remaining notes are on the crystal's structure and ground state.", "Another structure of this formula, one built by analogy with a form of TeSe, in space group P1, lies 92 meV per atom below the crystal."]}, "run_times": {"this_property": ["The learned potential PET-OMat, first guess at the structure, which DFT may not use (8 atoms): 10 s on 4 vCPUs (AMD EPYC).", "The learned potential PET-OMat, screening and relaxations of candidate slabs, 3 runs (at most 128 atoms): from 37 s (1 face) to 5.6 min (13 faces) on 16 vCPUs (AMD EPYC), summing to 7.0 min.", "r²SCAN+rVV10 relaxation in a fixed cell, 8 runs (cell with vacuum): from 13 s (16 atoms, 12 k-points, 5 steps) to 3.4 min (48 atoms, 4 k-points, 21 steps) on 16 vCPUs (Intel Xeon), summing to 9.6 min.", "r²SCAN+rVV10 single point, 9 runs (cell with vacuum): from 12 s (24 atoms, 16 k-points) to 47 s (48 atoms, 6 k-points) on 16 vCPUs (Intel Xeon), summing to 3.9 min.", "r²SCAN+rVV10 single point, 6 runs: from 8 s (8 atoms, 48 k-points) to 33 s (24 atoms, 6 k-points, cell with vacuum) on 4 vCPUs (Intel Xeon), summing to 1.7 min.", "r²SCAN+rVV10 single point with band energies, 4 runs (cell with vacuum): from 37 s (24 atoms, 16 k-points, bands at 29 k-points) to 80 s (48 atoms, 6 k-points, bands at 14 k-points) on 16 vCPUs (Intel Xeon), summing to 3.8 min.", "r²SCAN+rVV10 single point with band energies, 2 runs (8 atoms, bands at 1 k-point): 7 s (45 k-points) and 9 s (81 k-points) on 4 vCPUs (Intel Xeon).", "HSE06 single point with band energies (8 atoms, 81 k-points, bands at 4 k-points): 34 s on 16 vCPUs (Intel Xeon).", "HSE06 single point, 4 runs (cell with vacuum): from 21 s (16 atoms, 6 k-points) to 74 s (32 atoms, 4 k-points) on 16 vCPUs (Intel Xeon), summing to 3.4 min.", "Together these used 7.6 vCPU-hours.", "These runs were for 4 cuts of its faces together."]}}